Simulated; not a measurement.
{"formula": "NaV3O6", "space_group": "P-1", "property": "refractive index and optical absorption", "method": {"name": "r²SCAN+U by independent particles, moved to HSE06's gap, without excitons, local fields, phonons or spin–orbit coupling", "program": "dft", "known_error": "We have no test on magnets, and in our tests on 54 other crystals with direct gaps over 1.2 eV, it missed the refractive index measured below the gap by 3% on average."}, "notes": ["HSE06 can hold up moments and open a false gap in a compound that is really a metal, as many with one d electron or a mixed valence are.", "The onsets share the error of HSE06's gap. In our tests on seven magnetic oxides of Ti or V, HSE06's gap was 0.9 to 2.2 eV wider than the measured one.", "Coordinates of k are in the reciprocal axes of the conventional cell.", "The remaining notes are on the crystal's structure and ground state.", "In our tests on oxides, the gap in r²SCAN with a U missed measured ones by 0.5 eV on average, and was about as often too wide as too narrow.", "r²SCAN+U can choose the wrong magnetic order, or give one to a crystal that really has none."], "caution": "Some of these results are doubtful; see the notes after them.", "structure": {"cell": {"a": 2.976, "b": 8.321, "c": 9.264, "alpha": 73.17, "beta": 89.02, "gamma": 89.16}, "sites": [["Na", "2i", 0.2167, 0.3388, 0.4543], ["V", "2i", 0.2434, 0.6688, 0.9418], ["V", "2i", 0.2544, 0.0279, 0.3505], ["V", "2i", 0.2903, 0.2755, 0.791], ["O", "2i", 0.2387, 0.8101, 0.0769], ["O", "2i", 0.2396, 0.0865, 0.7092], ["O", "2i", 0.2562, 0.8729, 0.5532], ["O", "2i", 0.2544, 0.2188, 0.1898], ["O", "2i", 0.2572, 0.4434, 0.9116], ["O", "2i", 0.3261, 0.6158, 0.3462]], "relaxed_in": "r²SCAN+U (U = 1 eV on V)", "starting_structure": "a calculated one from the Alexandria database"}, "values": {"refractive_index_at_long_wavelengths": 2.53, "electronic_permittivity": 6.39, "refractive_index_at_589_nm": 2.58, "refractive_index_at_589_nm_by_polarisation": {"at 38° from b": 2.78, "at 14° from a": 2.47, "at 23° from c": 2.74}, "birefringence_at_long_wavelengths": 0.42, "birefringence_at_589_nm": 0.304, "abbe_number": null, "onset_of_direct_absorption_at_1_per_μm_eV": 1.72, "onset_above_band_gap_eV": 0.14, "onset_of_direct_absorption_at_10_per_μm_eV": 1.79, "direct_absorption_at_589_nm_per_μm": 28, "efficiency_of_an_ideal_solar_cell_0.5_μm_thick_by_direct_absorption_percent": 25.8}, "ground_state": {"method": "r²SCAN+U", "program": "dft", "energy_above_hull_meV_per_atom": 51, "magnetic_order": "ferromagnetic"}, "notes_on_the_results": {"notes": ["Every transition is moved up by 0.96 eV, which makes the least direct gap 1.70 eV, as in HSE06. The band gap in HSE06 is 1.58 eV, and without phonons nothing is absorbed between the two.", "The transition across r²SCAN+U's least direct gap, at the zone-boundary point k = (0.5, 0, 0), is forbidden or nearly so: its Kane energy 2|p|²/m is under 0.01 eV. No transition at that point up to 3.0 eV higher has a mean Kane energy of 1 eV. But absorption is strong just above that gap, so the transition across the least direct gap doesn't describe the edge.", "The polarisations' onsets lie close together: their spread, from where one reaches 1 per μm to where all do, is 0.05 eV.", "Up to 9 eV, the mean ε₂, smoothed by 0.1 eV, has peaks of 7.4 at 1.9 eV, 5.2 at 5.6 eV and 6.5 at 8.1 eV.", "Light of 589 nm lies above the direct gap, so the index there is the real part of a complex one, which we haven't tested and which can change fast with the wavelength. The mean index doesn't rise from 656 nm to 486, where it is 3.13 and 1.98, so it has no Abbe number.", "Sunlight (AM1.5G) offers 26.2 mA/cm² above the band gap of 1.58 eV, of which a film 500 nm thick on a mirror, with no reflection at its front, absorbs 21.9 by direct transitions. With only the radiative loss of a perfect absorber with that gap, a film's efficiency would be 25.8%. That is as uncertain as the absorption near the edge.", "The shift exceeds the gap that it corrects, so the strength of the absorption near the edge is uncertain. Where that absorption is strong, the index is uncertain too, even at long wavelengths. In a magnet one shift for all transitions is crude, and those within an ion's own shell, which colour many such crystals, are missing."]}, "run_times": {"this_property": ["HSE06 single point (20 atoms, 32 k-points, spin-polarised): 59 s on 16 vCPUs (Intel Xeon).", "r²SCAN+U single point with independent-particle optics (20 atoms, 324 k-points, 170 bands, k·p interpolation between the k-points, spin-polarised): 2.0 min on 16 vCPUs (Intel Xeon).", "r²SCAN+U single point with independent-particle optics (20 atoms, 324 k-points, 1 k-point for the optics, 55 empty bands, spin-polarised): 1.7 min on 16 vCPUs (AMD EPYC).", "Together these used 76 vCPU-minutes."]}}